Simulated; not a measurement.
{"formula": "Pd3PtIn2", "space_group": "Cmmm", "property": "relaxed structure and formation energy", "method": {"name": "r²SCAN", "program": "our DFT code", "known_error": "On alloys and other crystals with few anions or none in our tests, it missed measured formation enthalpies by 0.05 eV per atom and volumes by 1.5% on average. Its competing phases and elements may have used any of our builds. Put on one zero, their energies agreed within 0.13 meV per atom in nine of ten, but about one magnetic run in fifty ended in another state."}, "notes": ["A learned potential took the relaxation's first steps, and DFT finished it. No distortion of lower symmetry was looked for, except any that an order of spins or orbitals brings, so the crystal may be unstable against one.", "The values with spin–orbit coupling rest on a further run, with no atom moved. All the others leave it out. In our tests on six compounds, our DFT code and VASP differed by 0.01 eV per atom on average in the coupling's effect on the formation energy.", "The hull is built from a list of measured and predicted phases of these elements, in the same method. Most of those were relaxed by a learned potential and then loosely by DFT, which in a few left the potential's cell as it was.", "In our tests the cohesive energies of 22 transition metals missed by 0.4 eV per atom on average, and a compound carries its elements' errors in proportion.", "The states at the Fermi level are averaged over about 0.1 eV.", "A label such as Pd1 counts that element's sites, in the structure's order.", "The formation energy is relative to fcc Pd (ferromagnetic in r²SCAN, unlike the real metal; the moments lower that metal by about 10 meV per Pd atom), fcc Pt and tetragonal In.", "Our list of phases has no other structure of this formula, so none was compared."], "values": {"formation_energy_eV_per_atom": -0.516, "energy_above_hull_meV_per_atom": 41, "cohesive_energy_eV_per_atom": 4.31, "band_gap_eV": 0.0, "states_at_fermi_level_per_eV_per_atom": 0.31, "unenhanced_sommerfeld_coefficient_mJ_per_K2_per_mol_of_atoms": 0.72, "density_g_per_cm3": 12.45, "volume_Å3_per_atom": 16.54, "magnetic_order": "none", "formation_energy_with_spin_orbit_eV_per_atom": -0.504, "band_gap_with_spin_orbit_eV": 0.0, "states_at_fermi_level_with_spin_orbit_per_eV_per_atom": 0.32, "dimensions_of_bonding": 3, "is_polar": false, "nearest_neighbours_Å": {"Pd–In": 2.74, "Pt–In": 2.81}, "neighbours": {"Pd1": "4 In at 2.74 Å, 4 Pt at 2.84 Å and 4 Pd at 2.93 Å [cuboctahedron]", "Pd2": "6 In (4 at 2.84 and 2 at 2.91 Å), 4 Pd (2 at 2.86 and 2 at 2.93 Å) and 2 Pt at 2.86 Å [cuboctahedron]", "Pt": "4 In at 2.81 Å and 8 Pd (4 at 2.84 and 4 at 2.86 Å) [cuboctahedron]", "In": "8 Pd (2 at 2.74, 4 at 2.84 and 2 at 2.91 Å), 2 Pt at 2.81 Å and 2 In at 3.11 Å [cuboctahedron]"}, "shortest_distances_of_other_pairs_Å": {"Pt–Pt": 3.91}, "lowest_mixture_of_other_formulas": [{"formula": "Pd2In", "space_group": "Pnma", "share_of_atoms": 0.5, "formation_energy_eV_per_atom": -0.566, "structure_is_from": "the Materials Project"}, {"formula": "Pt3In2", "space_group": "P6_3/mmc", "share_of_atoms": 0.278, "formation_energy_eV_per_atom": -0.583, "structure_is_from": "the Materials Project"}, {"formula": "Pd3In", "space_group": "I4/mmm", "share_of_atoms": 0.222, "formation_energy_eV_per_atom": -0.503, "structure_is_from": "the Materials Project"}], "energy_above_that_mixture_meV_per_atom": 41}, "structure": {"cell": {"a": 4.112, "b": 12.332, "c": 3.914}, "sites": [["Pd", "2a", 0, 0, 0], ["Pd", "4i", 0, 0.3304, 0], ["Pt", "2c", 0.5, 0, 0.5], ["In", "4j", 0, 0.1555, 0.5]], "relaxed_in": "r²SCAN", "before_relaxation": {"source": "a calculated one from the Alexandria database", "space_group": "Cmmm", "cell": {"a": 4.141, "b": 12.465, "c": 3.954}, "sites": [["Pd", "2a", 0, 0, 0], ["Pd", "4i", 0, 0.3308, 0], ["Pt", "2c", 0.5, 0, 0.5], ["In", "4j", 0, 0.1558, 0.5]]}}, "notes_on_the_results": {"notes": ["The relaxed crystal is itself among the listed phases, one from Alexandria.", "No lower state came from starting with parallel or opposed spins."]}, "run_times": {"relaxation_and_ground_state": ["The learned potential PET-MAD, first guess at the structure, which DFT may not use (6 atoms): 11 s on 4 vCPUs (AMD EPYC).", "Our DFT code, r²SCAN single point, 8 runs: from 8 s (6 atoms, 120 k-points, spin-polarised) to 28 s (12 atoms, 144 k-points, spin-polarised, light settings) on 4 vCPUs, summing to 2.1 min.", "Our DFT code, r²SCAN single point, 2 runs (12 atoms, 144 k-points, spin-polarised, light settings): 10 to 13 s each on 16 vCPUs (AMD EPYC).", "Our DFT code, r²SCAN relaxation (6 atoms, 378 k-points, 5 steps): 18 s on 4 vCPUs (AMD EPYC).", "Our DFT code, r²SCAN relaxation (6 atoms, 864 k-points, 5 steps): 11 s on 16 vCPUs (AMD EPYC).", "Our DFT code, r²SCAN single point with band energies (6 atoms, 480 k-points, bands at 352 k-points): 8 s on 16 vCPUs (AMD EPYC).", "Our DFT code, r²SCAN single point with density of states (6 atoms, 192 k-points, 1,536-point k-mesh for the density of states): 16 s on 4 vCPUs (AMD EPYC).", "Our DFT code, r²SCAN+SOC single point with density of states (6 atoms, 192 k-points, 1,536-point k-mesh for the density of states): 21 s on 16 vCPUs (AMD EPYC).", "Together these used 28 vCPU-minutes."]}}